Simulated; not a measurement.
{"formula": "Al4CO4", "space_group": "Cmc2_1", "property": "phonon-limited carrier mobility", "of": {"carriers": "electrons"}, "method": {"name": "Iterated Boltzmann equation with all phonons and electron–phonon matrix elements in PBEsol at the structure given, dipoles and quadrupoles included, on bands that our own script fitted to HSE06's, without spin–orbit coupling", "program": "ABINIT 10.8.3, and our DFT code for HSE06's bands", "known_error": "It leaves out defects, dopants, polarons and two-phonon scattering, and in our tests ten mobilities of crystals without oxygen came out 0.7 to 3.2 times those measured, and those of KTaO₃'s and anatase's electrons, which lie in bands of d states, five and eight times."}, "notes": ["Values without an axis are means over directions.", "The acoustic phonons' share is that of the resistivity's mean over directions, on the coarser mesh of wavevectors.", "The remaining notes are on the crystal's structure and ground state.", "The gap in r²SCAN is typically 20 to 30% too narrow, by our tests."], "caution": "Some of these results are doubtful; see the notes after them.", "values": {"drift_mobility_300K_cm2_per_V_s": 230, "drift_mobility_by_axis_300K_cm2_per_V_s": {"a": 250, "b": 230, "c": 210}, "weighted_mobility_300K_cm2_per_V_s": 57, "diffusion_coefficient_300K_cm2_per_s": 5.9, "momentum_relaxation_time_300K_fs": 53, "acoustic_branches_share_of_resistance_to_nearest_5_percent": 10, "conductivity_mass_300K_in_electron_masses": 0.4, "density_of_states_mass_of_all_valleys_300K_in_electron_masses": 0.4, "effective_density_of_states_300K_1e19_per_cm3": 0.63, "modelled_seebeck_coefficient_at_1e18_per_cm3_300K_microvolt_per_K": -330, "modelled_highest_power_factor_300K_microwatt_per_cm_K2": 6.4, "electronic_permittivity": 3.0, "static_permittivity": 5.9, "highest_phonon_energy_meV": 119}, "structure": {"cell": {"a": 5.737, "b": 8.538, "c": 9.095}, "sites": [["Al", "4a", 0, 0.0619, 0], ["Al", "4a", 0, 0.3986, 0.0804], ["Al", "8b", 0.2288, 0.3359, 0.7904], ["C", "4a", 0, 0.1952, 0.1747], ["O", "4a", 0, 0.1952, 0.8448], ["O", "4a", 0, 0.4419, 0.7008], ["O", "8b", 0.2449, 0.0652, 0.4661]], "relaxed_in": "r²SCAN", "starting_structure": "a measured one from the Crystallography Open Database"}, "ground_state": {"method": "r²SCAN", "program": "our DFT code", "energy_above_hull_meV_per_atom": 0, "magnetic_order": "none"}, "notes_on_the_results": {"notes": ["The electrons lie in one valley at Γ.", "The permittivities are PBEsol's, with its gap widened by 1.37 eV, as much as HSE06 widens it between PBEsol's edges. 1/ε∞ − 1/ε₀, together with the polar phonons' energy, sets how strongly those of long wavelength scatter. At shorter wavelengths the scattering keeps more of PBEsol's own screening.", "The Seebeck coefficient and the power factor are from a model with these carriers alone, in which the conductivity is a power of the energy, fitted to the Boltzmann equation's solution. The power factor is the highest within the doping that the model covers, at about 7 × 10¹⁸ per cm³. The model leaves out scattering by dopants, screening by their carriers, and phonon drag. In our tests on 19 samples of seven crystals, within the doping that it covers, it gave 0.3 to 1.4 times the measured Seebeck coefficients, and typically 0.8 times. It gave 1.2 to 6 times four measured power factors. Whether a crystal with so wide a gap can be doped that far isn't calculated. With a third as many wavevectors the power factor is 11% higher.", "With PBEsol's own bands (conductivity mass 0.4 mₑ) and electronic permittivity (3.3), the mobility would be about the same. With a third as many wavevectors for the carriers, the mobility is 11% higher, so a finer mesh would probably lower it further. That is for the mean. The coarser mesh gives 280 along a, 250 along b and 240 along c."]}, "run_times": {"this_property": ["ABINIT, PBEsol search for band valleys with its ground state (18 atoms): 14 min on 32 vCPUs (AMD EPYC).", "ABINIT, PBEsol DFPT electron–phonon coupling with its ground state and iterative Boltzmann mobilities (18 atoms, 18-point q-mesh, k-meshes up to 44×44×24 near the band edge): 5.5 h on 60 vCPUs (Intel Xeon)."]}}